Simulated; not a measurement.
{"formula": "Ca2Cu7Zn", "space_group": "P-4m2", "property": "relaxed structure and formation energy", "method": {"name": "r²SCAN", "program": "dft", "known_error": "On alloys and other crystals with few anions or none in our tests, it missed measured formation enthalpies by 0.05 eV per atom and volumes by 1.5% on average. Its competing phases and elements may have used any of our builds. Put on one zero, their energies agreed within 0.13 meV per atom in nine of ten, but about one magnetic run in fifty ended in another state."}, "notes": ["A learned potential took the relaxation's first steps, and DFT finished it. No distortion of lower symmetry was looked for, except any that an order of spins or orbitals brings, so the crystal may be unstable against one.", "The hull is built from a list of measured and predicted phases of these elements, in the same method. Most of those were relaxed by a learned potential and then loosely by DFT, which in a few left the potential's cell as it was.", "In our tests the cohesive energies of 22 transition metals missed by 0.4 eV per atom on average, and a compound carries its elements' errors in proportion.", "The states at the Fermi level are averaged over about 0.1 eV.", "A label such as Cu1 counts that element's sites, in the structure's order.", "The formation energy is relative to fcc Ca, fcc Cu and hcp Zn.", "Our list of phases has no other structure of this formula, so none was compared."], "values": {"formation_energy_eV_per_atom": -0.044, "energy_above_hull_meV_per_atom": 102, "cohesive_energy_eV_per_atom": 3.33, "band_gap_eV": 0.0, "states_at_fermi_level_per_eV_per_atom": 0.38, "unenhanced_sommerfeld_coefficient_mJ_per_K2_per_mol_of_atoms": 0.9, "density_g_per_cm3": 5.99, "volume_Å3_per_atom": 16.36, "magnetic_order": "none", "dimensions_of_bonding": 3, "is_polar": false, "nearest_neighbours_Å": {"Cu–Cu": 2.36, "Cu–Zn": 2.43, "Ca–Cu": 3.06}, "neighbours": {"Ca": "14 Cu at 3.06 to 3.28 Å and 2 Zn at 3.28 Å", "Cu1 and Cu2": "8 Cu (4 at 2.41 and 4 at 2.84 Å) and 4 Ca at 3.18 Å [distorted cuboctahedron]", "Cu3": "4 Cu at 2.43 Å, 4 Zn at 2.84 Å and 4 Ca at 3.28 Å [distorted cuboctahedron]", "Cu4": "3 Cu (1 at 2.36 and 2 at 2.43 Å), 2 Zn at 2.43 Å and 4 Ca at 3.09 Å", "Cu5": "5 Cu (1 at 2.36 and 4 at 2.41 Å) and 4 Ca at 3.06 Å", "Zn": "8 Cu (4 at 2.43 and 4 at 2.84 Å) and 4 Ca at 3.28 Å [distorted cuboctahedron]"}, "lowest_mixture_of_other_formulas": [{"formula": "CaCu5", "space_group": "P6/mmm", "share_of_atoms": 0.8, "formation_energy_eV_per_atom": -0.115, "structure_is_from": "the Materials Project"}, {"formula": "CaZn2", "space_group": "Imma", "share_of_atoms": 0.125, "formation_energy_eV_per_atom": -0.318, "structure_is_from": "the Materials Project"}, {"formula": "Ca3Cu4Zn2", "space_group": "C2/m", "share_of_atoms": 0.075, "formation_energy_eV_per_atom": -0.188, "structure_is_from": "OQMD"}], "energy_above_that_mixture_meV_per_atom": 102}, "structure": {"cell": {"a": 4.021, "c": 10.118}, "sites": [["Ca", "2g", 0, 0.5, 0.2438], ["Cu", "1a", 0, 0, 0], ["Cu", "1b", 0.5, 0.5, 0], ["Cu", "1c", 0.5, 0.5, 0.5], ["Cu", "2g", 0, 0.5, 0.6355], ["Cu", "2g", 0, 0.5, 0.869], ["Zn", "1d", 0, 0, 0.5]], "relaxed_in": "r²SCAN", "before_relaxation": {"source": "a calculated one from the Alexandria database", "space_group": "P-4m2", "cell": {"a": 3.974, "c": 10.665}, "sites": [["Ca", "2g", 0, 0.5, 0.2442], ["Cu", "1a", 0, 0, 0], ["Cu", "1b", 0.5, 0.5, 0], ["Cu", "1c", 0.5, 0.5, 0.5], ["Cu", "2g", 0, 0.5, 0.6405], ["Cu", "2g", 0, 0.5, 0.8645], ["Zn", "1d", 0, 0, 0.5]]}}, "notes_on_the_results": {"notes": ["No lower state came from starting with parallel spins."]}, "run_times": {"relaxation_and_ground_state": ["The learned potential PET-MAD, first guess at the structure, which DFT may not use (10 atoms): 36 s on 4 vCPUs (AMD EPYC).", "r²SCAN single point, 5 runs (10 atoms): from 15 s (196 k-points, light settings) to 40 s (588 k-points) on 4 vCPUs (Intel Xeon), summing to 2.3 min.", "r²SCAN relaxation, 2 runs (10 atoms): 11 s (256 k-points, 5 steps) and 16 s (588 k-points, 6 steps) on 16 vCPUs (AMD EPYC).", "r²SCAN single point with band energies (10 atoms, 256 k-points, bands at 148 k-points): 15 s on 16 vCPUs (AMD EPYC).", "Together these used 23 vCPU-minutes."]}}